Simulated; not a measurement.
{"formula": "HfP2S8", "space_group": "P-4n2", "property": "relaxed structure and formation energy", "method": {"name": "r²SCAN+rVV10", "program": "dft"}, "notes": ["A learned potential took the relaxation's first steps, and DFT finished it. No distortion of lower symmetry was looked for, except any that an order of spins or orbitals brings, so the crystal may be unstable against one.", "The values with spin–orbit coupling rest on a further run, with no atom moved. All the others leave it out.", "The hull is built from a list of measured and predicted phases of these elements, in the same method. Most of those were relaxed by a learned potential and then loosely by DFT, which in a few left the potential's cell as it was.", "In our tests the cohesive energies of 22 transition metals missed by 0.4 eV per atom on average, and a compound carries its elements' errors in proportion.", "A label such as S1 counts that element's sites, in the structure's order.", "The formation energy is relative to hcp Hf, black P (measured enthalpies usually start from red P or else from white P, which lies higher) and orthorhombic S₈.", "Our list of phases has no other structure of this formula, so none was compared.", "The gap in r²SCAN+rVV10 is typically 20 to 30% too narrow, by our tests."], "values": {"formation_energy_eV_per_atom": -0.652, "energy_above_hull_meV_per_atom": 3, "cohesive_energy_eV_per_atom": 4.14, "band_gap_eV": 1.84, "gap_is_direct": true, "least_direct_gap_eV": 1.84, "density_g_per_cm3": 2.99, "volume_Å3_per_atom": 25.06, "magnetic_order": "none", "formation_energy_with_spin_orbit_eV_per_atom": -0.651, "band_gap_with_spin_orbit_eV": 1.83, "least_direct_gap_with_spin_orbit_eV": 1.83, "dimensions_of_bonding": 3, "is_polar": false, "nearest_neighbours_Å": {"P–S": 1.99, "S–S": 2.07, "Hf–S": 2.59}, "neighbours": {"Hf": "8 S (2 at 2.59, 2 at 2.62 and 4 at 2.65 Å)", "P": "4 S at 1.99 to 2.13 Å", "S1": "1 P at 1.99 Å and 1 Hf at 2.65 Å (P–S–Hf 85°)", "S2": "2 P at 2.11 and 2.13 Å (107° apart)", "S3": "1 S at 2.07 Å and 2 Hf at 2.59 and 2.62 Å", "S4": "1 P at 2.00 Å and 1 Hf at 2.65 Å (P–S–Hf 85°)"}, "shortest_distances_of_other_pairs_Å": {"Hf–Hf": 3.33}, "lowest_mixture_of_other_formulas": [{"formula": "HfP2S7", "space_group": "Fddd", "share_of_atoms": 0.909, "formation_energy_eV_per_atom": -0.721, "structure_is_by_analogy": true}, {"formula": "S", "share_of_atoms": 0.091}], "energy_above_that_mixture_meV_per_atom": 3}, "structure": {"cell": {"a": 12.376, "c": 7.199}, "sites": [["Hf", "4f", 0.095, 0.405, 0.25], ["P", "8i", 0.0745, 0.1688, 0.0764], ["S", "8i", 0.0057, 0.7822, 0.3002], ["S", "8i", 0.0198, 0.8564, 0.8363], ["S", "8i", 0.0577, 0.5606, 0.4887], ["S", "8i", 0.1848, 0.2774, -0.0021]], "relaxed_in": "r²SCAN+rVV10", "before_relaxation": {"source": "a guess, made by putting other elements into another crystal's structure, and relaxing or resizing it with learned potentials", "space_group": "P-4n2", "cell": {"a": 12.38, "c": 7.703}, "sites": [["Hf", "4f", 0.0951, 0.4049, 0.25], ["P", "8i", 0.076, 0.1701, 0.0743], ["S", "8i", 0.0025, 0.785, 0.2876], ["S", "8i", 0.0199, 0.8527, 0.8513], ["S", "8i", 0.0578, 0.5605, 0.4711], ["S", "8i", 0.1841, 0.282, 0.0055]]}}, "notes_on_the_results": {"notes": ["Its formula gives only the ratio of its atoms. Judged by their distances, some form P4S12 groups.", "Through its 8 S, Hf shares a face with 1 Hf, and edges with 2 P. Through its 4 S, P shares an edge with 1 Hf, and corners with 2 P (P–S–P 107°).", "The relaxed crystal is itself among the listed phases, one built by analogy with a form of NbP₂S₈.", "No moments survive from a start with parallel spins.", "The band gap is direct, at Γ. The conduction bands are as low at a point near k = (0.17, 0.17, 0), to within 0.01 eV. Here k is in the reciprocal axes of the conventional cell."], "on_the_method": {"known_error": "On compounds with a large volume per atom in our tests, it missed measured formation enthalpies by 0.06 eV per atom and volumes by 1.7% on average. Its competing phases and elements may have used any of our builds. Put on one zero, their energies agreed within 0.13 meV per atom in nine of ten, but about one magnetic run in fifty ended in another state."}}, "run_times": {"relaxation_and_ground_state": ["The learned potential PET-MAD, first guess at the structure, which DFT may not use (44 atoms): 17 s on 4 vCPUs (AMD EPYC).", "r²SCAN+rVV10 single point, 2 runs (44 atoms): 20 s (8 k-points, spin-polarised) and 23 s (54 k-points) on 16 vCPUs (AMD EPYC).", "r²SCAN+rVV10 single point (44 atoms, 8 k-points): 21 s on 4 vCPUs (AMD EPYC).", "r²SCAN+rVV10 relaxation (44 atoms, 8 k-points, 8 steps): 23 s on 16 vCPUs (AMD EPYC).", "r²SCAN+rVV10 single point with band energies, 2 runs (44 atoms, 8 k-points): 13 s (bands at 3 k-points) and 34 s (bands at 30 k-points) on 16 vCPUs (AMD EPYC).", "r²SCAN+rVV10+SOC single point with band energies (44 atoms, 8 k-points, bands at 10 k-points): 68 s on 16 vCPUs (AMD EPYC).", "Together these used 51 vCPU-minutes."]}}